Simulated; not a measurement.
{"formula": "Ca8IrPd2", "space_group": "Cm", "property": "plasma frequency and Fermi velocity", "method": {"name": "r²SCAN", "program": "The DFT code and BoltzTraP2 26.3.1", "known_error": "In our tests on 28 metals, its plasma frequencies missed the measured ones by 13% in the median and were mostly too high, most of all in the magnets Fe and FeSn, at 1.7 and 2.6 times the measured."}, "notes": ["BoltzTraP2 interpolated the bands from 1370 irreducible k-points. The sums over the Fermi surface are at 300 K, without spin–orbit coupling. The plasma frequency is Drude's, unscreened. All electrons are taken to have one mean free path λ, which isn't calculated. Correlations that make electrons heavier are left out."], "values": {"plasma_frequency_eV": 2.32, "rms_fermi_velocity_1e5_m_per_s": 3.39, "resistivity_times_mean_free_path_1e-16_ohm_m2": 33.1, "lowest_plasma_frequency_eV": 2.08, "highest_plasma_frequency_eV": 2.56, "resistivity_times_mean_free_path_along_best_axis_1e-16_ohm_m2": 27.6, "resistivity_times_mean_free_path_along_worst_axis_1e-16_ohm_m2": 40.2}, "structure": {"cell": {"a": 8.478, "b": 13.125, "c": 6.537, "beta": 112.89}, "sites": [["Ca", "2a", 0, 0, 0], ["Ca", "2a", 0.3122, 0, 0.6278], ["Ca", "4b", 0.1348, 0.3079, 0.7724], ["Ca", "4b", 0.3685, 0.3723, 0.3842], ["Ca", "4b", 0.4412, 0.1352, 0.1678], ["Ir", "2a", 0.6493, 0, 0.0146], ["Pd", "4b", 0.1897, 0.1872, 0.3663]], "relaxed_in": "r²SCAN", "starting_structure": "a calculated one from the Alexandria database"}, "ground_state": {"method": "r²SCAN", "program": "dft", "energy_above_hull_meV_per_atom": 72, "magnetic_order": "none"}, "notes_on_the_results": {"notes": ["The plasma frequency is 2.56 eV at 3° from c, 2.31 along b and 2.08 at 3° from the normal to the bc plane, with a root mean square of 2.32. On their own k-mesh, these sums have 0.55 states per eV and atom at the Fermi level.", "The resistivity times λ is 27.6 × 10⁻¹⁶ Ω m² at 2° from c, 33.7 along b and 40.2 at 2° from the normal to the bc plane, with a harmonic mean of 33.1."]}, "run_times": {"this_property": ["r²SCAN single point with band energies, 7 runs (11 atoms, 150 k-points): from 15 s (bands at 69 k-points) to 1.9 min (bands at 492 k-points) on 16 vCPUs, summing to 6.4 min.", "BoltzTraP2, band interpolation and Boltzmann transport, 4 runs (11 atoms, 6 bands): from 2 s (69 irreducible k-points) to 10 s (1,370 irreducible k-points) on 4 vCPUs (Intel Xeon), summing to 19 s.", "Together these used 1.7 vCPU-hours."]}}